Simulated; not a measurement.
{"formula": "BiCuOS", "space_group": "P4/nmm", "property": "Seebeck coefficient against doping and temperature", "of": {"carriers": "electrons"}, "method": {"name": "Boltzmann equation at a constant relaxation time, on HSE06's bands with spin–orbit coupling, as our own script fitted them to its levels and r²SCAN's", "program": "The DFT code and BoltzTraP2 26.3.1", "known_error": "In our tests on 16 doped crystals with gaps under 1 eV in r²SCAN, it missed 66 measured coefficients by 20 μV/K in the median, and nine in ten by under 70. Our checks add no k-points between the lines that a note describes, so a value can occasionally be off by several times what they show, above all where many bands cross near an edge, as in a supercell."}, "notes": ["Each mass is that of one parabolic band with as many electrons and the same conductivity or Seebeck coefficient. Those are of the electrons alone, and count the undoped crystal's own among them.", "The values without an axis are for grains of all orientations side by side.", "While one sign of carrier conducts, the coefficient depends on how the relaxation time changes with energy, and not on its length. The second set of values has scattering in proportion to the density of states, which in doped crystals missed measurements by more, nearly always falling short, and sometimes had the wrong sign.", "Doping only moves the Fermi level in the static crystal's bands, which is crude at 10²¹ per cm³. Phonon drag and polarons are left out, and whether the crystal can be so doped or so heated isn't calculated.", "The remaining notes are on the crystal's structure and ground state.", "The ground state's two gaps alone don't show whether spin–orbit coupling has inverted the bands.", "r²SCAN puts Cu's and Ag's filled d levels too high, so such a compound's gap is typically 0.6 to 1.1 eV too narrow, and can close.", "With spin–orbit coupling a gap in r²SCAN is usually too narrow, unless the bands are inverted, so it needn't be nearer the real one than the gap without."], "caution": "Some of these results are doubtful; see the notes after them.", "structure": {"origin_choice": 2, "cell": {"a": 3.858, "c": 8.624}, "sites": [["Bi", "2c", 0.25, 0.25, 0.3525], ["Cu", "2a", 0.75, 0.25, 0], ["O", "2b", 0.75, 0.25, 0.5], ["S", "2c", 0.25, 0.25, 0.8353]], "relaxed_in": "r²SCAN", "starting_structure": "a calculated one, made by putting other elements into a structure from the Materials Project or the Crystallography Open Database and relaxing it with the learned potential PET-OMat"}, "values": {"net_doping_per_cm3": [1e+18, 1e+19, 1e+20, 1e+21], "seebeck_coefficient_microvolt_per_K": {"300 K": [-340, -160, -73, null], "600 K": [-460, -272, -138, null], "900 K": [-500, -358, -197, -96]}, "seebeck_coefficient_with_scattering_by_density_of_states_microvolt_per_K": {"300 K": [-286, -106, -13, null], "600 K": [-374, -183, -49, null], "900 K": [-428, -246, -88, -14]}, "seebeck_coefficient_by_axis_microvolt_per_K": {"a": {"300 K": [-344, -165, -81, null], "600 K": [-471, -283, -144, null], "900 K": [-505, -366, -200, -89]}, "c": {"300 K": [-327, -143, -19, null], "600 K": [-414, -222, -83, null], "900 K": [-470, -310, -177, -141]}}, "conductivity_over_relaxation_time_1e18_per_ohm_m_s": {"300 K": [0.089, 0.84, 6.5, null], "600 K": [0.076, 0.74, 6.4, null], "900 K": [0.078, 0.67, 6.1, 51]}, "conductivity_over_relaxation_time_by_axis_1e18_per_ohm_m_s": {"a": {"300 K": [0.1, 0.98, 8.6, null], "600 K": [0.093, 0.92, 8.5, null], "900 K": [0.1, 0.86, 8.2, 66]}, "c": {"300 K": [0.062, 0.56, 2.3, null], "600 K": [0.043, 0.39, 2.1, null], "900 K": [0.034, 0.28, 2.0, 22]}}, "undoped_seebeck_coefficient_microvolt_per_K": {"600 K": -420, "900 K": -320}, "undoped_seebeck_coefficient_with_scattering_by_density_of_states_microvolt_per_K": {"600 K": -777, "900 K": -511}, "undoped_seebeck_coefficient_by_axis_microvolt_per_K": {"a": {"600 K": -388, "900 K": -307}, "c": {"600 K": -579, "900 K": -397}}, "undoped_conductivity_over_relaxation_time_1e18_per_ohm_m_s": {"600 K": 0.00074, "900 K": 0.032}, "undoped_conductivity_over_relaxation_time_by_axis_1e18_per_ohm_m_s": {"a": {"600 K": 0.00093, "900 K": 0.041}, "c": {"600 K": 0.00037, "900 K": 0.013}}, "undoped_carriers_of_each_sign_per_cm3": {"600 K": 7500000000000000.0, "900 K": 3.7e+17}, "fermi_level_above_the_conduction_band_bottom_eV": {"300 K": [-0.04, 0.04, 0.19, null], "600 K": [-0.14, -0.01, 0.17, null], "900 K": [-0.26, -0.09, 0.13, 0.48]}, "conductivity_mass_in_electron_masses": {"300 K": [0.32, 0.33, 0.43, null], "600 K": [0.37, 0.38, 0.44, null], "900 K": [0.42, 0.42, 0.46, 0.55]}, "seebeck_mass_in_electron_masses": {"300 K": [0.3, 0.31, 0.54, null], "600 K": [0.39, 0.41, 0.58, null], "900 K": [0.52, 0.54, 0.67, 1.1]}, "highest_power_factor_over_relaxation_time_1e10_W_per_m_K2_s": {"300 K": 7.0, "600 K": 25, "900 K": 48}, "doping_at_that_power_factor_per_cm3": {"300 K": 9e+20, "600 K": 1e+21, "900 K": 1e+21}, "seebeck_coefficient_at_that_power_factor_microvolt_per_K": {"300 K": -37, "600 K": -69, "900 K": -96}, "with_a_coefficient_of_at_least_100_microvolt_per_K": {"highest_power_factor_over_relaxation_time_1e10_W_per_m_K2_s": {"300 K": 2.3, "600 K": 16, "900 K": 47}, "doping_at_that_power_factor_per_cm3": {"300 K": 3e+19, "600 K": 3e+20, "900 K": 9e+20}, "seebeck_coefficient_at_that_power_factor_microvolt_per_K": {"300 K": -102, "600 K": -101, "900 K": -101}}, "gap_of_these_bands_eV": 0.97}, "ground_state": {"method": "r²SCAN", "program": "dft", "energy_above_hull_meV_per_atom": 0, "magnetic_order": "none"}, "notes_on_the_results": {"notes": ["The bands are r²SCAN's, corrected by a fit to HSE06's own levels at 46 k-points. Near the edges the fit misses a point that is left out of it by about 3 meV, on average.", "The bands have a gap of 0.97 eV, against a gap of 0.37 eV in r²SCAN with spin–orbit coupling. HSE06 was made self-consistent on a thin k-mesh, which can widen a narrow gap by about 0.05 eV.", "Within 0.3 eV of their bottom, the conduction bands have minima at Z (one valley) and at Z (one valley, 0.27 eV higher). Valleys with a barrier of under 15 meV between them count as one. Where two bands cross, the interpolation can make the crossing look like a valley.", "The sums count the calculated bands' states within 1.2 eV of the band edges, with BoltzTraP2's limit on the Fermi function's argument (fd._FD_XMAX) set to 60. For the second set, our script finds the mean squared velocity at each energy in bins of 0.005 meV, on up to eight randomly shifted k-meshes.", "BoltzTraP2 interpolated the bands from 591 k-points that symmetry leaves distinct, and misses further points near the edges by about 1 meV. The crystal's lattice planes lie up to 8.6 Å apart, so each k-point near a band edge was put on a line of 12 across the zone, at right angles to those planes. As a check, the sums were repeated with lines of half as many, and with a Fourier series that is smoother from one line to the next, each time with other random shifts. That changes the given tables of Seebeck coefficients and conductivities by 1% or less, with a coefficient's size taken as at least 86 μV/K and at most 500.", "The undoped crystal's own electrons and holes change the coefficient by 10 μV/K or more up to 10¹⁸ per cm³ at 900 K, and the second set's often at heavier doping and lower temperature too. Those values hang on the gap, and on giving electrons and holes the same relaxation time.", "The undoped values hang on the gap, and the coefficient above all on the assumption that electrons and holes have the same relaxation time. At 600 K they hold only for a perfect crystal, since a real one's defects can outnumber so few carriers. At 300 K so few carriers cross the gap that they aren't given.", "A null Seebeck coefficient at one doping is where the Fermi level would lie over 0.5 eV beyond the gap, which wasn't calculated.", "The highest power factor is sought among the dopings of 10¹⁷ to 10²¹ per cm³ that give the coefficient the carriers' own sign, and leave the Fermi level within 0.5 eV of the gap. At 300, 600 and 900 K it is still rising at one of those limits. At 300, 600 and 900 K its coefficient is under 100 μV/K in size, so the carriers' own conduction of heat would leave a poor thermoelectric."]}, "run_times": {"this_property": ["r²SCAN+SOC single point with band energies, 3 runs (8 atoms, 144 k-points): from 17 s (bands at 40 k-points) to 29 s (bands at 152 k-points) on 16 vCPUs (Intel Xeon), summing to 65 s.", "r²SCAN+SOC single point with band energies, 3 runs (8 atoms, 144 k-points): from 16 s (bands at 1 k-point) to 22 s (bands at 10 k-points) on 4 vCPUs (Intel Xeon), summing to 56 s.", "Gaussian-process model of a hybrid's correction to the bands, 3 runs: 1 to 2 s each on 4 vCPUs (AMD EPYC), summing to 4 s.", "HSE06+SOC single point with band energies, 2 runs (8 atoms, 36 k-points, light settings): 33 s (bands at 20 k-points) and 45 s (bands at 16 k-points) on 16 vCPUs.", "r²SCAN+SOC single point with band energies, 3 runs (8 atoms, 144 k-points): from 34 s (bands at 113 k-points) to 37 s (bands at 112 k-points) on 16 vCPUs (Intel Xeon), summing to 1.8 min.", "BoltzTraP2, band interpolation and Boltzmann transport, 3 runs (8 atoms, 6 bands): from 14 s (591 irreducible k-points) to 15 s (437 irreducible k-points) on 4 vCPUs (AMD EPYC), summing to 44 s.", "BoltzTraP2, band interpolation and search for valleys (8 atoms, 6 bands, 259 irreducible k-points): 5 s on 4 vCPUs (AMD EPYC).", "Together these used 74 vCPU-minutes."]}}